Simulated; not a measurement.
{"formula": "Cu2As2O7", "space_group": "C2/m", "property": "orbital make-up of the electronic states", "method": {"name": "r²SCAN+U (U = 3 eV on Cu), with Löwdin's projections of the states", "program": "our DFT code", "known_error": "In our tests on eleven compounds of Cr to Ni, VASP's U, which acts on other orbitals than our DFT code's, gave the d states 1 to 9 points more of the valence edge, in one made the lowest empty state another band's, and moved the d states' centre up by up to 0.4 eV and the anion's p down by up to 0.6 in the five where those were compared, while another choice of orbitals often changes a share by 10 to 60% of itself."}, "notes": ["Our DFT code projects the states on free atoms' orbitals, made orthogonal by Löwdin's method, and our own script averages over energy, so counts and shares are approximate.", "A shell's centre is the mean energy of the middle 80% of its filled states, over all its element's atoms, and its marks are the means around their 10% and 90% points. Its count includes its share of the bonds, so a formally empty shell has one too.", "What a shell has below the lowest energy that is counted, as in the 2s bands of N, O and F, is left out, so its count can be short.", "Energies are from the valence-band top, and states are counted down to −12 eV, or −17 for As 4s. A shell may have gaps between its marks, so its centre is a mean and needn't be a level. Weight in a distant band can pull a mark far out, and the centre too.", "The U lowers the filled states of the shell that it acts on and raises the empty ones, so these figures depend on its size.", "The shares of the highest filled and the lowest empty state are means over any states that are degenerate with them. Those within 0.3 eV can differ, since a flatter band nearby can outweigh that state.", "The rest of the states lies in shells that aren't named, such as most elements' outer s, or in no orbital, as between the atoms. Most metals' empty p shells aren't projected on, so their neighbours' counts and shares take in part of that weight.", "The remaining notes are on the crystal's structure and ground state.", "A crystal with this formula and space group has been made, but this one began from another, predicted structure, and needn't have the same arrangement of atoms.", "In our tests on ten oxides and oxychlorides of divalent Cu, the gap in r²SCAN with a U missed measured ones by 0.4 eV on average, and was from 1.0 too narrow to 0.4 too wide.", "r²SCAN+U can choose the wrong magnetic order, or give one to a crystal that really has none."], "caution": "The crystal's structure or ground state is in some doubt; see the notes after the results.", "structure": {"cell": {"a": 6.167, "b": 8.682, "c": 4.834, "beta": 96.44}, "sites": [["Cu", "4g", 0, 0.3101, 0], ["As", "4i", 0.2567, 0, 0.3959], ["O", "2c", 0, 0, 0.5], ["O", "4i", 0.4038, 0, 0.7173], ["O", "8j", 0.2496, 0.1675, 0.2138]], "relaxed_in": "r²SCAN+U (U = 3 eV on Cu)", "starting_structure": "a calculated one from the Alexandria database"}, "values": {"filled_shells": {"Cu 3d": {"electrons_per_atom": 9.2, "centre_eV": -3.34, "lower_mark_eV": -5.5, "upper_mark_eV": -1.3}, "As 4s": {"electrons_per_atom": 0.6, "centre_eV": -9.52, "lower_mark_eV": -11.0, "upper_mark_eV": -5.5}, "As 4p": {"electrons_per_atom": 1.2, "centre_eV": -5.73, "lower_mark_eV": -8.1, "upper_mark_eV": -2.7}, "O 2p": {"electrons_per_atom": 5.0, "centre_eV": -3.19, "lower_mark_eV": -7.1, "upper_mark_eV": -0.9}}, "shares_within_0.3_eV_of_the_valence_band_top_percent": {"O 2p": 65, "Cu 3d": 32, "As 4p": 1, "the rest": 2}, "shares_within_0.3_eV_of_the_conduction_band_bottom_percent": {"Cu 3d": 71, "O 2p": 22, "As 4p": 1, "As 4s": 1, "the rest": 6}, "shares_of_the_highest_filled_state_percent": {"O 2p": 68, "Cu 3d": 31, "the rest": 2}, "shares_of_the_lowest_empty_state_percent": {"Cu 3d": 69, "O 2p": 16, "As 4p": 2, "As 4s": 2, "the rest": 11}}, "ground_state": {"method": "r²SCAN+U", "program": "our DFT code", "energy_above_hull_meV_per_atom": 55, "magnetic_order": "antiferromagnetic"}, "notes_on_the_results": {"notes": ["The remaining notes are on the crystal's structure and ground state.", "Started from a learned potential's guess instead, DFT relaxes the crystal into another form, with space group C2/m and 12.26 Å³ per atom, which is 41 meV per atom lower.", "Another structure of this formula, a measured one (COD 4505377) in space group C2/c, lies 52 meV per atom below the crystal.", "The electrons with a U may settle in several states, and this is the lowest that a search found in this cell."]}, "run_times": {"this_property": ["Our DFT code, r²SCAN+U single point with density of states (11 atoms, 5×5×5 k-mesh, 1,452-point k-mesh for the density of states, spin-polarised): 81 s on 16 vCPUs (AMD EPYC)."]}}